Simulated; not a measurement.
{"formula": "Ca2Ag3ZnGa4", "space_group": "P-4m2", "property": "Bader charges", "method": {"name": "r²SCAN, with Bader's analysis of the density", "program": "our DFT code", "known_error": "In our tests on over 100 crystals, our DFT code's and VASP's mean charges of an element differed by 0.01 e in the median, and by about 0.3 e at most, in perchlorates, where our DFT code's match a calculation with all the electrons."}, "notes": ["Sites are numbered by element in the order of the structure's list, and are given only where an element's atoms differ by 0.05 e or more.", "A Bader charge is not an oxidation state: in a salt it's usually smaller, and in an alloy it also counts how the atoms share the space.", "Our own script averages the atoms' charges, and gives any maximum of the density on a bond between two like atoms of a non-metal or metalloid to those atoms.", "Electrons between the atoms, as in an electride, count as an atom's unless the density has a maximum there."], "values": {"mean_charges_e": {"Ca": 1.42, "Ag": -0.74, "Zn": -0.12, "Ga": -0.13}, "charges_of_unlike_sites_e": {"Ag1": -0.58, "Ag2": -0.82, "Ga1": 0.04, "Ga2": 0.03, "Ga3": -0.28}, "mean_basin_volumes_Å3": {"Ca": 14.8, "Ag": 24.2, "Zn": 18.2, "Ga": 20.3}}, "structure": {"cell": {"a": 4.249, "c": 11.171}, "sites": [["Ca", "2g", 0, 0.5, 0.2452], ["Ag", "1a", 0, 0, 0], ["Ag", "2g", 0, 0.5, 0.6402], ["Zn", "1b", 0.5, 0.5, 0], ["Ga", "1c", 0.5, 0.5, 0.5], ["Ga", "1d", 0, 0, 0.5], ["Ga", "2g", 0, 0.5, 0.8677]], "relaxed_in": "r²SCAN", "starting_structure": "a calculated one from the Alexandria database"}, "ground_state": {"method": "r²SCAN", "program": "our DFT code", "energy_above_hull_meV_per_atom": 73, "magnetic_order": "none"}, "run_times": {"this_property": ["Our DFT code, r²SCAN single point with Bader charges (10 atoms, 432 k-points): 32 s on 4 vCPUs (AMD EPYC)."]}}